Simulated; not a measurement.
{"formula": "Ta2Co2AlSb", "space_group": "I-42d", "property": "surface energy and band edges", "of": {"face": "(1 1 0)", "termination": "Ta2Co2AlSb, with Ta2Co2AlSb at 2.06 Å beneath it as cut"}, "method": {"name": "r²SCAN on a slab, with HSE06 for the band edges that are marked so", "program": "dft", "known_error": "In our tests on ten faces, ionisation energies were on average 0.4 eV off in HSE06 and 0.8 in r²SCAN, and up to 1.1 and 1.7 too low (MgO), and seven faces' affinities 0.3 and 0.4 eV off on average, and up to 0.9 and 1.2; the surface energy is untested."}, "notes": ["The slab has no spin, so any moment that Co would take up at the face is left out.", "The band edges given are the crystal's own.", "The surface stress is rough: in our test on one face of a metal, it went from 0.8 to 1.9 N/m with the mesh and the thickness.", "The slab is bare and stoichiometric. A learned potential (PET-OMat) chose its cut and starting positions, from which r²SCAN relaxed it, with its middle held. A reconstruction may have been missed.", "The values leave out spin–orbit coupling.", "The remaining notes are on the crystal's structure and ground state.", "r²SCAN puts the magnetic metals Cr, Fe and Co too low in energy beside many of their compounds, so one that has been made can seem unstable, most of all where that element is among its competing phases.", "In an intermetallic compound, boride, carbide or silicide of a transition metal, the gap in r²SCAN can be too wide as well as too narrow."], "caution": "Some of these results are doubtful; see the notes after them.", "values": {"surface_energy_J_per_m2": 2.51, "ionisation_energy_eV": 4.77, "electron_affinity_eV": 3.65, "ionisation_energy_hse06_eV": 4.91, "electron_affinity_hse06_eV": 3.54, "work_function_eV": 4.34, "gap_at_face_eV": 0.0, "tensile_surface_stress_averaged_over_directions_N_per_m": 1.8, "outer_atoms_move_out_from_slab_middle_A": {"Co": -0.15, "Ta": -0.09, "Sb": 0.29, "Al": -0.14}}, "structure": {"cell": {"a": 5.818, "c": 11.63}, "sites": [["Ta", "8c", 0, 0, 0.2434], ["Co", "8d", 0.2466, 0.25, 0.125], ["Al", "4a", 0, 0, 0], ["Sb", "4b", 0, 0, 0.5]], "relaxed_in": "r²SCAN", "starting_structure": "a calculated one from the Open Quantum Materials Database", "slab": {"atoms": 60, "thickness_A": 20.6, "surface_cell": {"a": 7.12, "b": 7.12, "gamma": 109.4}}}, "ground_state": {"method": "r²SCAN", "program": "dft", "energy_above_hull_meV_per_atom": 51, "magnetic_order": "none"}, "notes_on_the_results": {"notes": ["The face has states of its own at the Fermi level. Moments or a larger reconstruction could open a gap and lower the energy.", "HSE06 was run on a mesh that is coarse for a slab with no gap, so its band edges are less sure.", "The cut breaks 8.4 Ta–Al (2.91 Å), 8.4 Ta–Co (2.46 to 2.58 Å), 8.4 Ta–Sb (2.91 Å), 4.2 Co–Al (2.51 Å) and 4.2 Co–Sb (2.53 Å) bonds per nm², for the two new faces together."]}, "run_times": {"this_property": ["The learned potential PET-OMat, first guess at the structure, which DFT may not use (12 atoms): 7 s on 4 vCPUs (AMD EPYC).", "The learned potential PET-OMat, screening and relaxations of candidate slabs, 4 runs (at most 128 atoms): from 28 s (1 face) to 4.0 min (13 faces) on 16 vCPUs, summing to 6.5 min.", "r²SCAN single point, 20 runs: from 24 s (36 atoms, 16 k-points, cell with vacuum) to 5.0 min (72 atoms, 56 k-points, cell with vacuum) on 16 vCPUs (Intel Xeon), summing to 39 min.", "r²SCAN single point, 7 runs: from 24 s (12 atoms, 60 k-points) to 67 s (24 atoms, 16 k-points, cell with vacuum) on 4 vCPUs (Intel Xeon), summing to 5.5 min.", "r²SCAN relaxation in a fixed cell, 12 runs (cell with vacuum): from 28 s (24 atoms, 9 k-points, 6 steps) to 4.1 min (60 atoms, 36 k-points, 5 steps) on 16 vCPUs (Intel Xeon), summing to 19 min.", "r²SCAN single point with band energies, 3 runs (cell with vacuum): from 2.4 min (36 atoms, 100 k-points, bands at 28 k-points) to 7.9 min (72 atoms, 50 k-points, bands at 18 k-points) on 16 vCPUs (Intel Xeon), summing to 17 min.", "r²SCAN single point with band energies, 2 runs (12 atoms, bands at 1 k-point): 16 s (32 k-points) and 22 s (75 k-points) on 4 vCPUs (Intel Xeon).", "HSE06 single point with band energies (12 atoms, 75 k-points, bands at 3 k-points): 61 s on 16 vCPUs (Intel Xeon).", "HSE06 single point, 4 runs (cell with vacuum): from 1.8 min (24 atoms, 16 k-points) to 9.4 min (48 atoms, 8 k-points) on 16 vCPUs (Intel Xeon), summing to 17 min.", "Together these used 27 vCPU-hours.", "These runs were for 6 cuts of its faces together."]}}